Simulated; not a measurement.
{"material": "amorphous SiO₂/largely crystalline HfO₂ with an oxide layer of Rb, at 10.9×10¹⁴ cations/cm²", "family": "thinner and thicker dipole layers between amorphous silica and largely crystalline hafnia", "design": {"dopant": "Rb", "codopant": null, "share": 50, "cations": 12}, "added_cations_1e14_per_cm2": {"Rb": 10.88}, "method": "Learned potentials made this structure. NEP89 quenched the two films, and PET-MAD relaxed them, and then, with every mass set to 25 u, melted the middle of the stack at 5000 K, held it at 3200 K for 4.5 ps, cooled it to 1400 K in 9 ps and then to 100 K, and relaxed it. r²SCAN at 500 eV (PAW, Γ point, dipole correction) then relaxed it for up to 12 steps, towards 0.12 eV/Å. Atoms tagged 0 stayed where the potentials put them, and those tagged 2 moved as one body. The undoped stacks' and crystalline oxides' values were calculated beforehand in the DFT code, with the same PAW files. A threshold shift is the vacuum step of a blank, which is the same stack with a layer of HfO₂, less this stack's. The blank's layer has as many cations as this one. What HSE06 adds to the blank is taken from a blank with eight. No cell was tested for whether bonds still join the silica to the hafnia.", "check_against_measurements": "At this dose the method failed its check. With La, Al and Y, mean shifts from the blank were 0.37 V off, where predicting no shift gives 0.29, though the three came out in the measured order. From the stack with no layer, which wasn't the check's zero, they were 0.20 V off. The measured values were interpolated or scaled from other doses, and the other elements and quantities are unchecked at this one. No measured shift was compared for Rb.", "limits": "There is no silicon channel, gate metal or fixed charge, and the layer was put at the interface by hand. The potentials have no explicit long-range electrostatics. PET-MAD's energies favour large dipoles more than r²SCAN's do, so it probably exaggerates differences between layers. The slab's free faces can set its gap. The melt's height is fixed by an assumed volume for each oxide, which the added thickness mostly repeats.", "note": "This is one small glass. Its step scatters from glass to glass by 0.6 to 1.2 V, depending on the layer, so only the mean of many is a prediction. A state's shares are as the DFT code divides it among the atoms, and another division would give other shares.", "zero_of_the_shifts": "The blank only adds HfO₂ to HfO₂, which should shift nothing, yet its vacuum step lies 0.41 ± 0.05 V from that of the stack with no layer, for an unknown cause. So the zero of these shifts is unsure by about that much, and those from the blank were mostly more negative than the measured ones.", "threshold_shift_of_all_cells_V": {"mean": -2.973, "standard_error": 0.124, "cells": 98, "mean_from_the_stack_with_no_layer": -2.576}, "r2SCAN": {"vacuum_step_hafnia_less_silica_eV": 2.913, "slab_gap_eV": 1.099, "highest_filled_state_shares": {"Si": 0.0, "O": 0.93, "Hf": 0.04, "Rb": 0.04}, "lowest_empty_state_shares": {"Si": 0.21, "O": 0.69, "Hf": 0.0, "Rb": 0.09}, "threshold_shift_V": -4.571, "largest_force_left_eV_per_angstrom": 0.296, "dopants": {"Rb": {"effective_coordination_number": 4.56, "oxygen_bond_angstrom": 2.81, "share_of_its_oxygens_on_Si": 0.45, "share_of_its_oxygens_on_Hf": 0.55}}, "Si_O_Si_bridges": 46, "oxygens_on_one_Si": 4, "O_O_bonds": 0}, "structure_from_the_learned_potentials": {"cell_angstrom": [10.5, 10.5, 31.0], "elements": "Si O Si Si Si O O O O Si O O Si O O O O O Si O O Si O O Si Si O Si O Si O O O O Si O O Si O Si O O O Si Si O Si Si Si O Si O O O Si O O O O O O O O Si O O O O O Si O O Hf O Hf O O O O O O Hf O O O Hf Hf O Hf O O Hf Hf Hf O O Hf O Hf O O Hf Hf Hf O Hf O O O Hf O O Hf Hf Hf O O O O O O Hf O O Hf O O O O O O O O O O Hf O O Hf Hf O O O O Rb Rb O O O Rb Rb O Rb O Rb Rb O Rb Rb Rb Rb Rb", "tags": "000010011100010000011100110110011101101110000110110000111001101111001000221212122212212122222111211121122122221122122121122111222221111112111111111111111111111111", "positions_angstrom": [[8.664, 9.329, 6.424], [10.185, 8.838, 6.363], [7.684, 6.596, 6.277], [7.259, 2.282, 8.703], [7.791, 8.696, 11.832], [2.057, 10.131, 6.345], [5.978, 1.662, 7.909], [2.759, 5.533, 11.784], [4.964, 6.532, 12.923], [2.726, 2.336, 9.302], [9.453, 3.037, 5.43], [3.985, 9.291, 7.82], [4.941, 5.082, 6.45], [10.129, 10.355, 9.721], [10.035, 4.465, 7.679], [1.264, 8.725, 8.409], [8.048, 9.364, 7.944], [1.68, 3.224, 8.476], [7.469, 8.053, 8.743], [3.727, 8.828, 12.655], [3.492, 7.657, 10.066], [3.389, 8.981, 11.094], [6.226, 5.941, 5.934], [8.746, 0.332, 5.814], [5.184, 4.34, 9.378], [4.34, 5.198, 12.191], [8.416, 2.32, 7.587], [9.162, 0.704, 10.716], [4.117, 3.142, 9.559], [5.539, 1.998, 6.363], [4.389, 0.881, 6.093], [0.251, 6.048, 12.501], [0.136, 8.027, 10.853], [7.939, 1.51, 9.973], [3.386, 0.126, 7.134], [2.163, 1.987, 10.767], [0.611, 4.959, 10.157], [2.026, 5.938, 6.298], [8.372, 10.199, 11.734], [5.052, 8.104, 13.359], [6.706, 3.697, 9.29], [6.88, 1.986, 5.44], [7.811, 8.13, 5.676], [4.512, 8.522, 9.121], [0.859, 4.606, 8.593], [10.11, 1.7, 11.555], [1.158, 2.035, 12.085], [1.22, 8.806, 6.787], [1.226, 5.046, 11.681], [5.198, 5.171, 10.761], [9.922, 4.499, 6.05], [8.8, 5.603, 5.655], [1.813, 5.718, 7.898], [5.887, 7.891, 8.603], [10.437, 7.675, 12.471], [1.01, 3.648, 12.439], [6.371, 8.729, 12.59], [4.932, 5.23, 8.054], [3.539, 5.602, 5.832], [2.006, 9.733, 10.78], [1.737, 1.307, 13.334], [0.9, 5.006, 5.534], [4.67, 9.693, 10.321], [0.753, 9.184, 9.883], [7.771, 8.041, 10.327], [8.775, 7.713, 12.67], [4.967, 3.49, 6.139], [1.839, 7.519, 6.044], [0.71, 8.401, 13.605], [8.409, 1.913, 6.016], [7.998, 6.759, 7.891], [3.024, 1.074, 8.378], [6.247, 5.233, 24.044], [7.359, 3.483, 23.754], [4.679, 10.348, 21.451], [10.08, 10.481, 23.556], [0.636, 3.528, 19.763], [7.69, 1.734, 25.568], [5.983, 3.624, 19.936], [4.881, 1.731, 25.52], [10.079, 3.476, 23.552], [3.583, 10.48, 25.143], [6.028, 7.04, 19.948], [2.111, 10.48, 23.751], [7.361, 10.485, 23.754], [2.082, 8.706, 20.019], [0.996, 1.73, 24.033], [5.957, 10.239, 19.945], [0.997, 8.73, 24.036], [2.439, 8.732, 25.565], [2.438, 1.733, 25.559], [8.835, 3.481, 25.141], [0.997, 5.229, 24.034], [9.841, 3.474, 21.345], [8.697, 1.719, 21.587], [8.59, 7.22, 19.696], [6.248, 8.735, 24.042], [0.743, 5.218, 21.873], [9.94, 6.982, 21.391], [8.76, 5.278, 21.374], [4.831, 10.483, 23.56], [4.622, 6.953, 21.433], [2.116, 5.186, 20.008], [8.834, 10.483, 25.143], [7.692, 5.232, 25.57], [1.824, 1.734, 19.655], [10.133, 1.732, 25.512], [4.882, 5.232, 25.518], [2.109, 6.98, 23.752], [6.245, 1.734, 24.043], [8.463, 10.377, 19.823], [2.4, 5.08, 18.058], [3.584, 6.98, 25.144], [3.581, 3.48, 25.143], [9.892, 0.03, 21.413], [10.078, 6.98, 23.552], [4.881, 8.73, 25.515], [3.492, 5.236, 21.62], [2.438, 5.23, 25.564], [0.641, 10.47, 19.807], [5.689, 1.724, 21.794], [8.837, 6.981, 25.144], [7.691, 8.737, 25.569], [0.772, 1.733, 21.83], [4.731, 3.639, 21.472], [7.273, 5.354, 17.877], [4.83, 6.981, 23.559], [10.133, 5.229, 25.509], [4.83, 3.481, 23.56], [2.11, 3.482, 23.747], [10.133, 8.726, 25.512], [8.48, 3.399, 19.726], [0.764, 8.744, 21.854], [6.02, 8.697, 21.979], [3.516, 8.706, 21.604], [7.356, 8.705, 20.402], [0.771, 6.968, 19.864], [7.359, 6.984, 23.759], [7.186, 1.725, 19.967], [7.301, 5.271, 19.835], [3.276, 6.962, 19.909], [8.744, 8.728, 21.817], [6.018, 5.267, 21.917], [2.289, 8.835, 18.073], [1.928, 10.101, 15.441], [4.824, 1.458, 12.158], [1.968, 1.704, 17.717], [3.232, 3.159, 20.198], [6.889, 1.624, 18.088], [2.412, 6.74, 14.824], [4.414, 6.995, 17.664], [4.477, 3.964, 13.146], [8.322, 5.183, 10.956], [3.224, 0.316, 20.181], [9.95, 9.071, 17.893], [6.96, 6.132, 15.382], [4.993, 8.245, 14.918], [9.426, 2.22, 17.521], [4.591, 0.006, 17.68], [10.11, 5.549, 17.858], [4.77, 3.44, 17.697], [2.23, 3.174, 15.399]]}, "structure_after_r2SCAN": {"cell_angstrom": [10.5, 10.5, 31.0], "elements": "Si O Si Si Si O O O O Si O O Si O O O O O Si O O Si O O Si Si O Si O Si O O O O Si O O Si O Si O O O Si Si O Si Si Si O Si O O O Si O O O O O O O O Si O O O O O Si O O Hf O Hf O O O O O O Hf O O O Hf Hf O Hf O O Hf Hf Hf O O Hf O Hf O O Hf Hf Hf O Hf O O O Hf O O Hf Hf Hf O O O O O O Hf O O Hf O O O O O O O O O O Hf O O Hf Hf O O O O Rb Rb O O O Rb Rb O Rb O Rb Rb O Rb Rb Rb Rb Rb", "tags": "000010011100010000011100110110011101101110000110110000111001101111001000221212122212212122222111211121122122221122122121122111222221111112111111111111111111111111", "positions_angstrom": [[8.664, 9.329, 6.424], [10.185, 8.838, 6.363], [7.684, 6.596, 6.277], [7.259, 2.282, 8.703], [7.803, 8.638, 11.78], [2.057, 10.131, 6.345], [5.978, 1.662, 7.909], [2.754, 5.471, 11.69], [4.912, 6.427, 12.976], [2.739, 2.346, 9.3], [9.453, 3.037, 5.43], [3.985, 9.291, 7.82], [4.941, 5.082, 6.45], [10.112, 10.324, 9.703], [10.035, 4.465, 7.679], [1.264, 8.725, 8.409], [8.048, 9.364, 7.944], [1.68, 3.224, 8.476], [7.469, 8.053, 8.743], [3.713, 8.731, 12.615], [3.473, 7.644, 10.018], [3.367, 8.944, 11.077], [6.226, 5.941, 5.934], [8.746, 0.332, 5.814], [5.198, 4.348, 9.385], [4.321, 5.146, 12.153], [8.416, 2.32, 7.587], [9.144, 0.672, 10.705], [4.13, 3.151, 9.522], [5.539, 1.998, 6.363], [4.389, 0.881, 6.093], [0.241, 6.02, 12.483], [0.17, 7.999, 10.849], [7.936, 1.493, 9.948], [3.386, 0.126, 7.134], [2.13, 1.984, 10.722], [0.571, 4.963, 10.137], [2.026, 5.938, 6.298], [8.339, 10.161, 11.696], [5.061, 8.016, 13.298], [6.724, 3.711, 9.262], [6.88, 1.986, 5.44], [7.811, 8.13, 5.676], [4.512, 8.522, 9.121], [0.859, 4.606, 8.593], [10.081, 1.675, 11.53], [1.135, 2.021, 12.046], [1.22, 8.806, 6.787], [1.213, 5.025, 11.666], [5.209, 5.22, 10.728], [9.922, 4.499, 6.05], [8.8, 5.603, 5.655], [1.813, 5.718, 7.898], [5.887, 7.891, 8.603], [10.465, 7.645, 12.475], [0.951, 3.622, 12.387], [6.331, 8.566, 12.381], [4.932, 5.23, 8.054], [3.539, 5.602, 5.832], [2.006, 9.731, 10.761], [1.773, 1.258, 13.232], [0.9, 5.006, 5.534], [4.639, 9.688, 10.31], [0.747, 9.169, 9.892], [7.86, 7.992, 10.279], [8.792, 7.684, 12.63], [4.967, 3.49, 6.139], [1.839, 7.519, 6.044], [0.674, 8.388, 13.628], [8.409, 1.913, 6.016], [7.998, 6.759, 7.891], [3.024, 1.074, 8.378], [6.684, 4.925, 23.356], [7.795, 3.175, 23.066], [5.116, 10.041, 20.789], [10.516, 10.172, 22.868], [1.047, 3.214, 19.098], [8.126, 1.426, 24.88], [6.386, 3.291, 19.242], [5.317, 1.422, 24.832], [10.516, 3.168, 22.864], [4.019, 10.172, 24.455], [6.43, 6.761, 19.3], [2.547, 10.171, 23.063], [7.797, 10.177, 23.067], [2.505, 8.428, 19.408], [1.432, 1.422, 23.345], [6.369, 9.928, 19.254], [1.434, 8.422, 23.348], [2.875, 8.423, 24.878], [2.874, 1.425, 24.871], [9.271, 3.172, 24.453], [1.433, 4.921, 23.346], [10.25, 3.145, 20.679], [9.095, 1.396, 20.875], [8.977, 6.885, 19.029], [6.684, 8.426, 23.354], [1.174, 4.921, 21.163], [10.357, 6.666, 20.709], [9.185, 4.958, 20.712], [5.268, 10.175, 22.872], [5.031, 6.657, 20.784], [2.522, 4.892, 19.393], [9.271, 10.174, 24.455], [8.128, 4.923, 24.882], [2.244, 1.435, 19.065], [10.569, 1.423, 24.825], [5.318, 4.924, 24.831], [2.546, 6.672, 23.064], [6.681, 1.425, 23.356], [8.884, 10.052, 19.101], [2.789, 4.823, 17.406], [4.02, 6.671, 24.456], [4.017, 3.172, 24.455], [10.298, -0.288, 20.727], [10.514, 6.671, 22.864], [5.317, 8.422, 24.828], [3.921, 4.926, 20.96], [2.874, 4.922, 24.877], [1.041, 10.156, 19.109], [6.122, 1.413, 21.086], [9.273, 6.673, 24.456], [8.127, 8.429, 24.882], [1.18, 1.42, 21.123], [5.148, 3.319, 20.797], [7.556, 5.084, 17.272], [5.266, 6.673, 22.872], [10.569, 4.92, 24.821], [5.266, 3.172, 22.873], [2.546, 3.174, 23.06], [10.569, 8.418, 24.824], [8.896, 3.1, 19.032], [1.188, 8.43, 21.142], [6.44, 8.406, 21.294], [3.937, 8.407, 20.961], [7.768, 8.406, 19.733], [1.147, 6.648, 19.143], [7.796, 6.676, 23.072], [7.584, 1.434, 19.29], [7.674, 4.965, 19.262], [3.658, 6.666, 19.285], [9.169, 8.422, 21.125], [6.453, 4.952, 21.19], [2.683, 8.496, 17.432], [2.282, 10.011, 15.184], [4.567, 1.237, 12.577], [2.403, 1.404, 17.123], [3.638, 2.858, 19.548], [7.299, 1.31, 17.392], [2.296, 6.754, 15.593], [4.966, 6.65, 17.165], [4.477, 3.815, 12.943], [8.253, 4.976, 11.286], [3.616, -0.017, 19.554], [10.345, 8.558, 17.322], [7.687, 6.792, 15.293], [5.2, 8.371, 14.802], [9.903, 1.464, 16.972], [4.959, -0.216, 17.08], [10.335, 4.881, 17.344], [5.456, 3.227, 16.872], [2.457, 3.215, 15.276]]}, "run_times": ["melt and quench of 2 cells with the learned potential PET-MAD, 64 runs (162 atoms): 3,650 to 7,437 s each on 4 vCPUs (AMD EPYC).", "r²SCAN relaxation, 106 runs (162 atoms): 187 to 972 s each on 16 vCPUs (AMD EPYC, Intel Xeon).", "HSE06 single point, 4 runs (162 atoms): 448 to 1,031 s each on 16 vCPUs (AMD EPYC, Intel Xeon).", "r²SCAN relaxation (162 atoms): 435 s on 16 vCPUs (AMD EPYC)."]}